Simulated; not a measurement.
{"formula": "ScB2", "space_group": "P6/mmm", "property": "electric field gradients and quadrupole couplings", "method": {"name": "r²SCAN", "program": "dft", "known_error": "In our tests on 74 crystals, 83 quadrupole couplings of various elements lay typically 10% from the measured ones, and within 25% four times in five, though small ones can be far off."}, "notes": ["The gradients are for atoms at rest. Vzz is the tensor's principal value of largest size. A coupling is the size of eQVzz/h, for the isotope's tabulated quadrupole moment Q (Stone, IAEA, INDC(NDS)-0833, 2021)."], "caution": "Some of these results are doubtful; see the notes after them.", "structure": {"cell": {"a": 3.142, "c": 3.526}, "sites": [["Sc", "1a", 0, 0, 0], ["B", "2d", "1/3", "2/3", 0.5]], "relaxed_in": "r²SCAN", "starting_structure": "a measured one from the Crystallography Open Database"}, "values": {"sites": {"Sc": {"Vzz_1e21_V_per_m2": 1.13, "asymmetry": 0.0, "isotope": "45Sc", "quadrupole_coupling_size_MHz": 6.03, "highest_NQR_line_MHz": 1.29}, "B": {"Vzz_1e21_V_per_m2": 0.52, "asymmetry": 0.0, "Vzz_axis": "along c", "isotope": "11B", "quadrupole_coupling_size_MHz": 0.507, "highest_NQR_line_MHz": 0.253}}}, "ground_state": {"method": "r²SCAN", "program": "dft", "energy_above_hull_meV_per_atom": 0, "magnetic_order": "none"}, "notes_on_the_results": {"notes": ["By Löwdin's projections, B's p orbital along the axis of Vzz holds 0.92 electrons, and the two across it 0.87 each on average. These counts move charge from anions to cations, so they compare only between sites with like neighbours, and to about 0.03 electron. So small an imbalance says little about the gradient.", "At Sc, a coarser mesh of k-points may change the gradient by up to a quarter, or by 0.04 × 10²¹ V/m² where it is small."]}, "run_times": {"this_property": ["r²SCAN single point with electric field gradients (3 atoms, 41,472 k-points): 5 s on 16 vCPUs (Intel Xeon).", "r²SCAN single point with electric field gradients (3 atoms, 15,548 k-points): 7 s on 4 vCPUs (AMD EPYC).", "r²SCAN single point (3 atoms, 8,379 k-points): 5 s on 4 vCPUs (AMD EPYC).", "Together these used 2.1 vCPU-minutes."]}}